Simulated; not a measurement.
{"formula": "AgHg2GaTe4", "space_group": "I-42m", "property": "band gap", "method": {"name": "HSE06, without phonons or spin–orbit coupling, but for the values that name the coupling", "program": "dft", "known_error": "In our tests on 80 compounds of Cu or Ag, HSE06 missed the measured gap by 0.35 eV on average, and was usually too narrow."}, "notes": ["The change that spin–orbit coupling makes to the gap is from HSE06 made self-consistent with it."], "caution": "Some of these results are doubtful; see the notes after them.", "structure": {"cell": {"a": 6.421, "c": 12.569}, "sites": [["Ag", "2a", 0, 0, 0], ["Hg", "4d", 0, 0.5, 0.25], ["Ga", "2b", 0, 0, 0.5], ["Te", "8i", 0.2406, 0.2406, 0.383]], "relaxed_in": "r²SCAN+rVV10", "starting_structure": "a calculated one, made by putting other elements into a structure from the Materials Project or the Crystallography Open Database and relaxing it with the learned potential PET-OMat"}, "values": {"band_gap_eV": 0.61, "gap_type": "direct", "valence_top_at": "Γ", "conduction_bottom_at": "Γ", "least_direct_gap_eV": 0.61, "band_gap_with_spin_orbit_eV": 0.33, "least_direct_gap_with_spin_orbit_eV": 0.33}, "ground_state": {"method": "r²SCAN+rVV10", "program": "dft", "energy_above_hull_meV_per_atom": 3, "band_gap_eV": 0.17, "band_gap_with_spin_orbit_eV": 0.0, "magnetic_order": "none"}, "notes_on_the_results": {"notes": ["In so narrow a gap the coupling may have inverted the bands, which this calculation doesn't check."]}, "run_times": {"this_property": ["HSE06 single point, 2 runs (8 atoms): 7 s (32 k-points) and 26 s (75 k-points) on 16 vCPUs.", "HSE06 single point, 2 runs (8 atoms): 58 s (32 k-points) and 90 s (75 k-points) on 16 vCPUs (Intel Xeon).", "HSE06 single point with band energies, 2 runs (8 atoms, bands at 3 k-points): 53 s (75 k-points) and 74 s (32 k-points) on 16 vCPUs (AMD EPYC).", "HSE06+SOC single point (8 atoms, 75 k-points): 1.9 min on 16 vCPUs (AMD EPYC).", "HSE06+SOC single point with band energies, 2 runs (8 atoms, 75 k-points, bands at 3 k-points): 6.8 to 7.9 min each on 32 vCPUs (Intel Xeon).", "Together these used 9.7 vCPU-hours."]}}